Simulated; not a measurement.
{"formula": "Ba2InNbO6", "space_group": "Fm-3m", "property": "point defect", "of": {"defect": "K on Ba's site"}, "method": {"name": "r²SCAN supercell at one k-point, searched from several starting structures in PBEsol, corrected for its size, and set against HSE06's band edges", "program": "VASP 6.6.1, with our DFT code for the band edges and the permittivity, and pydefect 0.10.1 for the correction", "known_error": "Twenty-four acceptors' levels were 0.26 eV from measured ones on average, and mostly too deep, and localised holes were up to 0.8 eV too deep; formation energies were 0.5 eV off for Schottky and Frenkel pairs, nearly all in halides, and a like calculation of neutral oxygen vacancies was 0.8 eV off."}, "notes": ["Charges from +1 to −1 were calculated, in a supercell of 60 atoms whose images lie 10.2 Å apart. There, at one mean-value k-point, away from Γ, VASP relaxed nine defect structures with PBEsol, and then, with r²SCAN, the best at each charge that the defect held. A relaxation stops, often at its first step in the second functional, once it is predicted to gain under 4 meV more in the first or 8 meV in the second, and that gain is counted. One that runs out of steps may have up to 50 meV left. The size correction (after Kumagai and Oba) uses a static permittivity of 29.", "The remaining notes are on the crystal's structure and ground state.", "In a wide-gap oxide of Ti, V, Nb, Ta, Mo or W, the gap in r²SCAN is typically 0 to 15% below the measured edge of absorption, by our tests."], "caution": "Some of these results are doubtful; see the notes after them.", "values": {"host_band_gap_eV": 5.12, "stable_charges": [1, 0, -1], "transition_levels": [{"charges": "+1/0", "above_valence_band_eV": null, "below_conduction_band_eV": null}, {"charges": "0/-1", "above_valence_band_eV": 0.61, "below_conduction_band_eV": 4.51, "kind": "hole localised at the defect"}], "formation_energy_with_fermi_level_at_valence_band_top_eV": {"+1": 1.2, "0": 1.49, "-1": 2.1}, "formation_energy_with_fermi_level_in_mid_gap_eV": -0.46, "growth_for_these_energies": {"favours_the_defect": "most", "chemical_potentials_from_elements_at_0_K_eV": {"K": -2.09, "Ba": -5.44}, "in_equilibrium_with": ["O₂ gas at 1000 K and 1 bar", "solid In₂O₃ from the Materials Project", "solid KInO₂ from the Materials Project", "solid K₂BaNb₂O₇ from OQMD"]}, "unpaired_electrons": {"+1": 0, "0": 1, "-1": 0}, "capture_of_a_carrier": {"charge_before": 0, "captures": "electron", "zero_phonon_line_eV": 4.51, "relaxation_energy_eV": 1.04, "mean_phonon_energy_meV": 49, "huang_rhys_factor": 21.2, "classical_barrier_to_nonradiative_capture_eV": 2.9, "emission_peak_if_radiative_eV": 3.47, "emission_width_at_300_K_eV": 0.62}}, "structure": {"cell": {"a": 8.307}, "sites": [["Ba", "8c", 0.25, 0.25, 0.25], ["In", "4a", 0, 0, 0], ["Nb", "4b", 0.5, 0.5, 0.5], ["O", "24e", 0.2603, 0, 0]], "relaxed_in": "r²SCAN", "starting_structure": "a calculated one from the Materials Project"}, "ground_state": {"method": "r²SCAN", "program": "our DFT code", "energy_above_hull_meV_per_atom": 0, "magnetic_order": "none"}, "notes_on_the_results": {"notes": ["Aligned by the mean electrostatic potential, HSE06's valence-band top lies 0.76 eV below r²SCAN's, and its conduction-band bottom 0.37 eV above r²SCAN's, whose gap is 4.00 eV with the supercell's settings. Unless it is said below, a deep level stays put while those edges move, so its depth changes by that edge's shift.", "The level (+1/0) isn't settled, since if the localised hole comes out too deep, it comes out too near the valence band. The crossing (+1/−1) doesn't depend on that, and lies 0.45 eV above the valence-band top. At the level (0/−1) the hole is localised on a single O (one with 3 Ba, 1 In, 1 K and 1 Nb neighbours). Its energy is taken from the orbital that it empties, in the distorted cell with that orbital filled, since r²SCAN would spread it out, and moves with the valence-band top from r²SCAN to HSE06.", "At a charge of −1, it has 12 O at 2.98 to 3.01 Å, 4 In at 3.58 Å and 4 Nb at 3.58 Å, where Ba had 12 O at 2.94 Å, 4 In at 3.60 Å and 4 Nb at 3.60 Å. At a charge of +1, it has 11 O at 2.63 to 3.13 Å, where Ba had 12 O at 2.94 Å (of which 1 O is now 3.21 Å away), and 2 O atoms have moved 0.7 to 0.8 Å towards the defect's site, and two O have formed a bond of 1.55 Å. At a charge of 0 the defect has the localised hole. 68% of its orbital is on one O, with 17% in all on two more O nearby. The first O's bond to Nb, of 1.99 Å, lengthens by 0.15 Å, its bond to In, of 2.15 Å, lengthens by 0.03 Å, its 3 bonds to Ba, of 2.87 to 2.95 Å, lengthen by between 0.02 and 0.13 Å, and its bond to K, of 3.00 Å, shortens by 0.06 Å. Farther out, one O at 2.81 Å moves most, by 0.22 Å.", "At a charge of 0 the defect can capture an electron from the conduction-band bottom, which frees 4.51 eV. The atoms then move, by 2.6 amu^½ Å in mass-weighted distance, and give 1.04 eV to phonons, so the emission peaks at 3.47 eV. Of that relaxation, 0.35 eV is the correction for the cell's size, mostly for the ions' polarisation beyond it. The motion and its forces are only those within the cell. By the forces that set off that motion, the phonons' mean energy is 49 meV, and so the Huang–Rhys factor is 21. That makes the band 0.53 eV wide at half its height in the cold, and 0.62 eV at 300 K. The two states' parabolas cross 2.9 eV up, which is the classical barrier to capture without light. Any error in HSE06's gap passes into these energies. Stiff modes rule the phonons' mean energy, so the Huang–Rhys factor is a lower bound. The electron is taken from its band's edge, though by this method it first traps itself in this crystal, by 0.55 eV, which would lower the zero-phonon line by as much. In our tests in GaN, this method's emission peaks were 0.15 to 0.9 eV too low.", "By this method a hole also traps itself in the perfect crystal, by 0.41 eV, so no more than the rest of its depth binds it to the defect.", "These numbers aren't settled, and are only for information. Counted from the valence-band top, the runs put the level (+1/0) at 0.28 eV.", "O₂ is taken as no richer than at 1000 K and 1 bar, and all else is at 0 K. With the Fermi level less than 3.02 eV below the conduction-band bottom its energy is below zero, so it would form until it had pushed the Fermi level back.", "The charge 0 is stable by only 0.16 eV, which is within this method's error, so it may not be stable at all. This K has no valence electron left to give once the defect's charge is −1, so at +1 the further holes are on the host's atoms. Only the nearest neighbours are listed, so longer bonds may be left out. In such a compound of Nb, HSE06's gap may be too wide as well as too narrow, and the levels' depths err with it. The edges' error also passes into the formation energies of charged states, and of those with a shallow or localised carrier."]}, "run_times": {"this_property": ["Our DFT code, r²SCAN single point (10 atoms, 4×4×4 k-mesh): 7 s on 4 vCPUs (AMD EPYC).", "Our DFT code, HSE06 single point (10 atoms, 4×4×4 k-mesh): 28 s on 16 vCPUs (AMD EPYC).", "Our DFT code, r²SCAN single point with band energies (10 atoms, 5×5×5 k-mesh, bands at 4 k-points): 13 s on 4 vCPUs (AMD EPYC).", "Our DFT code, r²SCAN DFPT Γ-point phonons, permittivity and Born charges with their ground state (10 atoms, 4×4×4 k-mesh, further k-points of its own for the field's response): 39 s on 4 vCPUs (AMD EPYC).", "pydefect, finite-size charge corrections, 15 runs: 2 to 3 s each on 4 vCPUs (AMD EPYC), summing to 31 s.", "Its runs, timed or not, include those on the perfect crystal, and any on an element, but not those behind its hull of competing phases."]}}